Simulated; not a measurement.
{"material": "AuSn₂", "family": "compounds of solder joints and wire bonds", "design": {"compound": "AuSn2", "pad": "Au", "solder": "Sn"}, "formula": "AuSn2", "started_from": "a measured structure of the plain compound (Zeitschrift für Naturforschung B 61, 108, 2006; Crystallography Open Database 7209398)", "space_group_of_that_start": "Pbca", "method": "r²SCAN, at 0 K, with the cell and atoms relaxed and without spin–orbit coupling", "check_against_measurements": {"summary": "For plain compounds the change of volume passed its check against diffraction, where differences between two missed by 1.6 percentage points (root mean square, 106 crystals), or 2.1 for those of Fe and Co (19). Differences in the heat missed calorimetry's by 11 kJ for each mole of atoms on 44 crystals, and by 9 on 8 of Fe and Co. Young's modulus was compared with measurements on 15, one of them calculated in another structure, while Fe₃Al, tried later, gave no value. The energy above rivals is unchecked.", "properties": {"change of volume": {"bar": "met", "least_change_taken_as_resolved": "2.2 percentage points"}, "heat of reaction": {"bar": "missed, with an error in a change of 11 kJ for each mole of atoms, against a bar of 8 and 27 for predicting no change", "least_change_taken_as_resolved": "11.1 kJ/mol of atoms"}, "Young's modulus": {"bar": "missed, with an error in a ratio of a factor of 1.33, against a bar of 1.22 and 1.58 for predicting no change", "least_change_taken_as_resolved": "34%"}}}, "warnings": "The compound is in the lowest of the ordered structures that were tried, which isn't always the one that is known, and it may form only when hot or under pressure. Most measured compounds of Cu, Ni, Fe and Co give out more heat than is calculated, so a positive heat needn't mean that one doesn't form. The rivals are the elements and a list of binary compounds, calculated in the same way, with no solid solutions or ternary compounds. Phonons aren't tested.", "volume_change_on_forming_from_the_solid_elements_percent": 1.76, "heat_of_formation_kJ_per_mole_of_atoms": -16.53, "energy_above_its_rivals_kJ_per_mole_of_atoms": -4.13, "rivals_lowest_mixture_by_shares_of_the_atoms": {"Sn": 0.333, "AuSn": 0.667}, "largest_move_of_an_atom_on_relaxing_angstrom": 0.08, "largest_strain_of_the_cells_shape_percent": 1.0, "passes_the_test_of_stability": true, "test_of_stability": "On relaxing, no atom moves by over 0.6 Å and the cell's shape strains by at most 12%. The crystal also lies at most 5 kJ for each mole of atoms above its rivals, or, if the compound without additives already lies above its own rivals, at most 5 kJ more than that.", "volume_cubic_angstrom_per_atom": 24.648, "density_g_per_cm3": 9.755, "structure_before_relaxing": {"cell_angstrom": [[6.898, 0.0, 0.0], [0.0, 7.011, 0.0], [0.0, 0.0, 11.773]], "symbols": ["Au", "Au", "Au", "Au", "Au", "Au", "Au", "Au", "Sn", "Sn", "Sn", "Sn", "Sn", "Sn", "Sn", "Sn", "Sn", "Sn", "Sn", "Sn", "Sn", "Sn", "Sn", "Sn"], "fractional_positions": [[0.0118, 0.1081, 0.1165], [0.9882, 0.8919, 0.8835], [0.4882, 0.8919, 0.6165], [0.5118, 0.1081, 0.3835], [0.5118, 0.3919, 0.8835], [0.4882, 0.6081, 0.1165], [0.9882, 0.6081, 0.3835], [0.0118, 0.3919, 0.6165], [0.1291, 0.0278, 0.6723], [0.8709, 0.9722, 0.3277], [0.3709, 0.9722, 0.1723], [0.6291, 0.0278, 0.8277], [0.6291, 0.4722, 0.3277], [0.3709, 0.5278, 0.6723], [0.8709, 0.5278, 0.8277], [0.1291, 0.4722, 0.1723], [0.1474, 0.2488, 0.4106], [0.8526, 0.7512, 0.5894], [0.3526, 0.7512, 0.9106], [0.6474, 0.2488, 0.0894], [0.6474, 0.2512, 0.5894], [0.3526, 0.7488, 0.4106], [0.8526, 0.7488, 0.0894], [0.1474, 0.2512, 0.9106]]}, "structure_after_relaxing": {"cell_angstrom": [[6.9501, -0.0, 0.0], [-0.0, 7.069, 0.0], [0.0, 0.0, 12.0406]], "symbols": ["Au", "Au", "Au", "Au", "Au", "Au", "Au", "Au", "Sn", "Sn", "Sn", "Sn", "Sn", "Sn", "Sn", "Sn", "Sn", "Sn", "Sn", "Sn", "Sn", "Sn", "Sn", "Sn"], "fractional_positions": [[0.01049, 0.11844, 0.11856], [0.98951, 0.88156, 0.88144], [0.48951, 0.88156, 0.61856], [0.51049, 0.11844, 0.38144], [0.51049, 0.38156, 0.88144], [0.48951, 0.61844, 0.11856], [0.98951, 0.61844, 0.38144], [0.01049, 0.38156, 0.61856], [0.12836, 0.01754, 0.67333], [0.87164, 0.98246, 0.32667], [0.37164, 0.98246, 0.17333], [0.62836, 0.01754, 0.82667], [0.62836, 0.48246, 0.32667], [0.37164, 0.51754, 0.67333], [0.87164, 0.51754, 0.82667], [0.12836, 0.48246, 0.17333], [0.14512, 0.25948, 0.41163], [0.85488, 0.74052, 0.58837], [0.35488, 0.74052, 0.91163], [0.64512, 0.25948, 0.08837], [0.64512, 0.24052, 0.58837], [0.35488, 0.75948, 0.41163], [0.85488, 0.75948, 0.08837], [0.14512, 0.24052, 0.91163]]}, "hill_moduli_GPa": {"young": 70.4, "bulk": 67.3, "shear": 26.5}, "elastic_constants_in_the_relaxed_structures_axes_GPa": [[136.2, 56.5, 41.8, 0.0, 0.0, -0.0], [56.5, 130.4, 42.2, 0.0, 0.0, -0.0], [41.8, 42.2, 81.7, 0.0, 0.0, -0.0], [0.0, 0.0, 0.0, 18.5, 0.0, -0.0], [0.0, 0.0, 0.0, 0.0, 24.1, -0.0], [-0.0, -0.0, -0.0, -0.0, -0.0, 25.8]], "elasticity": "Voigt order xx, yy, zz, yz, xz, xy, with engineering shears, from stresses under strains of about 1% with the atoms relaxed. The moduli are Hill's means for random grains.", "run_times": ["r²SCAN relaxation of the cell, 2 runs (24 atoms): 127 to 147 s each on 16 vCPUs (AMD EPYC).", "r²SCAN relaxation in a strained cell, 9 runs (24 atoms): 174 to 1,252 s each on 16 vCPUs (AMD EPYC, Intel Xeon).", "r²SCAN bands in the DFT code (24 atoms): 111 s on 16 vCPUs (Intel Xeon)."]}